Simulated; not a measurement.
{"formula": "MgF2", "space_group": "Pbcn", "property": "point defect", "of": {"defect": "interstitial Li"}, "method": {"name": "r²SCAN supercell at one k-point, searched from several starting structures in PBEsol, corrected for its size, and set against HSE06's band edges", "program": "VASP 6.6.1, with our DFT code for the band edges and the permittivity, and pydefect 0.10.1 for the correction", "known_error": "This sort of defect wasn't checked systematically, but donors' levels deeper than 0.1 eV were 0.4 eV from measured ones on average, and anion vacancies' 0.6 eV; formation energies were 0.5 eV off for Schottky and Frenkel pairs, nearly all in halides, and a like calculation of neutral oxygen vacancies was 0.8 eV off."}, "notes": ["Charges from +1 to −1 were calculated, in a supercell of 96 atoms whose images lie 10.7 Å apart. There, at one mean-value k-point, away from Γ, VASP relaxed eight defect structures with PBEsol, and then, with r²SCAN, the best at each charge that the defect held. A relaxation stops, often at its first step in the second functional, once it is predicted to gain under 4 meV more in the first or 8 meV in the second, and that gain is counted. One that runs out of steps may have up to 50 meV left. The size correction (after Kumagai and Oba) uses a static permittivity of 5.3 to 5.5 by axis.", "The remaining notes are on the crystal's structure and ground state.", "The gap of a halide in r²SCAN is typically 25 to 35% too narrow, by our tests."], "caution": "Some of these results are doubtful; see the notes after them.", "structure": {"cell": {"a": 4.582, "b": 5.554, "c": 5.045}, "sites": [["Mg", "4c", 0, 0.1565, 0.25], ["F", "8d", 0.2297, 0.1151, 0.5822]], "relaxed_in": "r²SCAN", "starting_structure": "a calculated one from the Materials Cloud three-dimensional crystals database, as copied in the data set Massive Atomic Diversity"}, "values": {"host_band_gap_eV": 9.66, "stable_charges": [1, 0], "transition_levels": [{"charges": "+1/0", "above_valence_band_eV": 9.41, "below_conduction_band_eV": 0.25, "kind": "shallow donor"}], "formation_energy_with_fermi_level_at_valence_band_top_eV": {"+1": -6.5, "0": 2.91}, "formation_energy_with_fermi_level_in_mid_gap_eV": -1.67, "growth_for_these_energies": {"favours_the_defect": "most", "chemical_potentials_from_elements_at_0_K_eV": {"Li": -0.6}, "in_equilibrium_with": ["elemental Mg", "solid LiF from the Materials Project"]}}, "ground_state": {"method": "r²SCAN", "program": "our DFT code", "energy_above_hull_meV_per_atom": 7, "magnetic_order": "none"}, "notes_on_the_results": {"notes": ["Aligned by the mean electrostatic potential, HSE06's valence-band top lies 1.11 eV below r²SCAN's, and its conduction-band bottom 0.31 eV above r²SCAN's, whose gap is 8.25 eV with the supercell's settings. Unless it is said below, a deep level stays put while those edges move, so its depth changes by that edge's shift.", "The level (+1/0) is shallow: no deeper state of its electron was found by a search that began in PBEsol, and a hydrogen-like model with a calculated band mass of 0.53 free-electron masses binds it by roughly 0.25 eV.", "At a charge of +1, it has 6 F at 1.91 to 1.98 Å.", "From its element at 0 K, whatever else that would form, it costs 0.60 eV less.", "F₂ is taken as no richer than at 1000 K and 1 bar, and all else is at 0 K. With the Fermi level less than 6.50 eV above the valence-band top its energy is below zero, so it would form until it had pushed the Fermi level back.", "Only the nearest neighbours are listed, so longer bonds may be left out. HSE06 often makes so wide a gap too narrow, by a few tenths of an eV or, in the widest, by over 2 eV, so levels may lie further from one edge or both than is given, and one just inside the true gap may be missed. The edges' error also passes into the formation energies of charged states, and of those with a shallow or localised carrier.", "The remaining notes are on the crystal's structure and ground state.", "The crystal lies 7 meV per atom above another structure of this formula, one from the Materials Project in space group P4_2/mnm."]}, "run_times": {"this_property": ["Our DFT code, r²SCAN single point (12 atoms, 72 k-points): 3 s on 4 vCPUs (AMD EPYC 9R05).", "Our DFT code, HSE06 single point with band energies (12 atoms, 54 k-points, bands at 1 k-point): 17 s on 16 vCPUs (AMD EPYC).", "Our DFT code, r²SCAN single point with band energies (12 atoms, 192 k-points, bands at 4 k-points): 9 s on 4 vCPUs (AMD EPYC).", "Our DFT code, r²SCAN DFPT Γ-point phonons, permittivity and Born charges with their ground state (12 atoms, 72 k-points, further k-points of its own for the field's response): 13 s on 16 vCPUs (AMD EPYC).", "pydefect, finite-size charge corrections, 8 runs: 2 to 3 s each on 4 vCPUs (AMD EPYC), summing to 21 s.", "Its runs, timed or not, include those on the perfect crystal, and any on an element, but not those behind its hull of competing phases."]}}